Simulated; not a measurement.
{"formula": "V2O5", "space_group": "Fdd2", "property": "electronic permittivity and Born charges", "method": {"name": "HSE06 perturbation theory, with the ions held, on the structure from r²SCAN", "program": "dft", "known_error": "In our tests of HSE06 on 19 crystals without moments, the electronic permittivity was typically 2% from the measured one, and at worst 35% too low."}, "notes": ["The indices and the reflectance, at normal incidence, hold well below the gap and above the vibrations, and the polarisability is by Clausius and Mossotti's relation. A single permittivity is a mean over directions, and the single index and the reflectance follow from the mean electronic permittivity. The principal indices are listed lowest first, and the birefringence is their spread.", "Tensors have x along a and y in the plane of a and b, and a Born tensor is that of the atom at its site's listed position, with a row for each direction of the field. An element's sites are numbered in the structure's order.", "The structure's stability wasn't tested in HSE06.", "The remaining notes are on the crystal's structure and ground state.", "In our tests on thirteen oxides of pentavalent V, the gap in r²SCAN was from 13% narrower than the measured one to 30% wider, and more often wider."], "caution": "The crystal's structure or ground state is in some doubt; see the notes after the results.", "structure": {"cell": {"a": 10.146, "b": 19.975, "c": 5.525}, "sites": [["V", "16b", 0.0423, 0.0802, 0], ["O", "8a", 0, 0, 0.1127], ["O", "16b", 0.1018, 0.372, 0.4539], ["O", "16b", 0.1345, 0.3213, 0.0006]], "relaxed_in": "r²SCAN", "starting_structure": "a calculated one from the Alexandria database"}, "values": {"electronic_permittivity": 2.92, "refractive_index": 1.71, "principal_refractive_indices": [1.553, 1.76, 1.806], "birefringence": 0.253, "reflectance_below_the_gap": 0.069, "electronic_polarisability_Å3_per_formula_unit": 13.1, "electronic_permittivity_tensor": [[3.1, 0, 0], [0, 3.26, 0], [0, 0, 2.41]], "born_charges_e": [{"site": "V", "mean": 4.58, "tensor": [[5.09, 0.06, 1.13], [0.23, 5.52, -0.1], [1.32, 0.03, 3.13]]}, {"site": "O1", "mean": -2.42, "tensor": [[-0.8, -0.87, 0], [-1.39, -5.82, 0], [0, 0, -0.63]]}, {"site": "O2", "mean": -2.55, "tensor": [[-3.93, 2.37, 1.81], [2.25, -2.12, -1.21], [1.79, -1.24, -1.58]]}, {"site": "O3", "mean": -0.83, "tensor": [[-0.76, -0.09, -0.55], [-0.08, -0.49, -0.15], [-0.44, -0.08, -1.23]]}]}, "measured": ["Measured on V2O5 (Pmmn): electronic permittivity 4.", "Measured on V2O5 (Pmmn): refractive index 2.42."], "ground_state": {"method": "r²SCAN", "program": "dft", "energy_above_hull_meV_per_atom": 52, "magnetic_order": "none"}, "notes_on_the_results": {"notes": ["The remaining notes are on the crystal's structure and ground state.", "The crystal lies 52 meV per atom above another structure of this formula, one from our own calculations in space group P4/n.", "Another structure of this formula, a measured one (COD 2020756) in space group Pmmn, lies 40 meV per atom below the crystal."]}, "run_times": {"this_property": ["HSE06 single point (14 atoms, 12 k-points): 15 s on 16 vCPUs (AMD EPYC).", "HSE06 DFPT permittivity and Born charges with their ground state (14 atoms, 12 k-points): 4.3 min on 16 vCPUs (AMD EPYC).", "Together these used 73 vCPU-minutes."]}}